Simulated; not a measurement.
{"series": "on hydroxylated α-Al₂O₃(0001), with 15.3 bridging OH per nm²: MEt₃ binds at O–H and loses Et as C₂H₆", "what_changes": "the central atom M", "about": "These values are gathered from the members' own records, and the series may have further members that aren't given here. A pair of members is compared in the methods that have both. The methods disagree on it if two put it in opposite orders, each by more than any stated margin, and it's otherwise too close to tell if one is within that margin. Signs are counted likewise. A percentage is null where the mean size is within the margin. Agreement between methods doesn't show that they're right.", "quantities": [{"quantity": "the barrier from the lowest earlier minimum on the surface to the saddle, in eV", "methods_and_checks": ["Plane-wave PAW DFT on slabs in the DFT code, with no zero-point terms. A learned potential proposed the structures, r²SCAN+rVV10 converged them, and any other method is a single point on those. This sort of step missed our check against measurements. Against 4 measured apparent activation energies, of silanes with silica's OH and of water with Al–CH₃, with zero-point terms added, r²SCAN+rVV10 was off by 0.27 eV on average (31% of their mean size), and too low in 2. On the same structures the error was 0.26 eV (30%) in HSE06-D3(BJ), 0.28 eV (33%) in rev-vdW-DF2, 0.48 eV (56%) in RPBE. Of 5 differences over 0.3 eV between those cases, r²SCAN+rVV10 had the right sign in 3, and was off by 0.45 eV (55%) on average. One reference was measured in supercritical CO₂, and one is our slope through two measured rates. No barrier of a metal precursor, or on a nitride, was checked. As a rough test of energies, one molecule's ligand exchanges in r²SCAN+rVV10 released this share of a whole cycle's measured heat, which includes the film's condensation: 72% for Al₂O₃. RPBE has no dispersion term, so can put a state that dispersion binds, as it does a large adsorbed molecule, far too high. The methods' agreement is therefore also counted without it."], "members": [{"member": "Al (monomer)", "note": "Its own record lists a doubt.", "r²SCAN+rVV10": 0.66, "HSE06-D3(BJ)": 0.71, "rev-vdW-DF2": 0.63, "RPBE": 0.76, "ωB97M-V": 0.79}, {"member": "Ga", "r²SCAN+rVV10": 1.07, "HSE06-D3(BJ)": 1.12, "rev-vdW-DF2": 1.04, "RPBE": 1.21, "ωB97M-V": 1.22}], "agreement": {"margin": 0.03, "all methods but RPBE": {"on_each_member's_sign": {"agree": 2, "disagree": 0}, "on_each_pair's_order": {"agree": 1, "disagree": 0}}, "all methods": {"on_each_member's_sign": {"agree": 2, "disagree": 0}, "on_each_pair's_order": {"agree": 1, "disagree": 0}}, "HSE06-D3(BJ) against r²SCAN+rVV10": {"on_each_member's_sign": {"agree": 2, "disagree": 0}, "on_each_pair's_order": {"agree": 1, "disagree": 0}, "mean_difference": 0.05, "mean_absolute_difference_as_percent_of_the_mean_size": 5.8, "mean_absolute_difference_in_changes_between_members_as_percent_of_their_mean_size": 0.0}, "rev-vdW-DF2 against r²SCAN+rVV10": {"on_each_member's_sign": {"agree": 2, "disagree": 0}, "on_each_pair's_order": {"agree": 1, "disagree": 0}, "mean_difference": -0.03, "mean_absolute_difference_as_percent_of_the_mean_size": 3.5, "mean_absolute_difference_in_changes_between_members_as_percent_of_their_mean_size": 0.0}, "ωB97M-V against r²SCAN+rVV10": {"on_each_member's_sign": {"agree": 2, "disagree": 0}, "on_each_pair's_order": {"agree": 1, "disagree": 0}, "mean_difference": 0.14, "mean_absolute_difference_as_percent_of_the_mean_size": 16.2, "mean_absolute_difference_in_changes_between_members_as_percent_of_their_mean_size": 4.9}, "RPBE against r²SCAN+rVV10": {"on_each_member's_sign": {"agree": 2, "disagree": 0}, "on_each_pair's_order": {"agree": 1, "disagree": 0}, "mean_difference": 0.12, "mean_absolute_difference_as_percent_of_the_mean_size": 13.9, "mean_absolute_difference_in_changes_between_members_as_percent_of_their_mean_size": 9.8}}}, {"quantity": "the largest rise on the whole way from the reactants to the products, any desorption included, in eV", "methods_and_checks": ["Plane-wave PAW DFT on slabs in the DFT code, with no zero-point terms. A learned potential proposed the structures, r²SCAN+rVV10 converged them, and any other method is a single point on those. This sort of step missed our check against measurements. Against 4 measured apparent activation energies, of silanes with silica's OH and of water with Al–CH₃, with zero-point terms added, r²SCAN+rVV10 was off by 0.27 eV on average (31% of their mean size), and too low in 2. On the same structures the error was 0.26 eV (30%) in HSE06-D3(BJ), 0.28 eV (33%) in rev-vdW-DF2, 0.48 eV (56%) in RPBE. Of 5 differences over 0.3 eV between those cases, r²SCAN+rVV10 had the right sign in 3, and was off by 0.45 eV (55%) on average. One reference was measured in supercritical CO₂, and one is our slope through two measured rates. No barrier of a metal precursor, or on a nitride, was checked. As a rough test of energies, one molecule's ligand exchanges in r²SCAN+rVV10 released this share of a whole cycle's measured heat, which includes the film's condensation: 72% for Al₂O₃. RPBE has no dispersion term, so can put a state that dispersion binds, as it does a large adsorbed molecule, far too high. The methods' agreement is therefore also counted without it."], "members": [{"member": "Al (monomer)", "note": "Its own record lists a doubt.", "r²SCAN+rVV10": 0.66, "HSE06-D3(BJ)": 0.71, "rev-vdW-DF2": 0.63, "RPBE": 0.76, "ωB97M-V": 0.79}, {"member": "Ga", "r²SCAN+rVV10": 1.07, "HSE06-D3(BJ)": 1.12, "rev-vdW-DF2": 1.04, "RPBE": 1.7, "ωB97M-V": 1.22}], "agreement": {"margin": 0.03, "all methods but RPBE": {"on_each_member's_sign": {"agree": 2, "disagree": 0}, "on_each_pair's_order": {"agree": 1, "disagree": 0}}, "all methods": {"on_each_member's_sign": {"agree": 2, "disagree": 0}, "on_each_pair's_order": {"agree": 1, "disagree": 0}}, "HSE06-D3(BJ) against r²SCAN+rVV10": {"on_each_member's_sign": {"agree": 2, "disagree": 0}, "on_each_pair's_order": {"agree": 1, "disagree": 0}, "mean_difference": 0.05, "mean_absolute_difference_as_percent_of_the_mean_size": 5.8, "mean_absolute_difference_in_changes_between_members_as_percent_of_their_mean_size": 0.0}, "rev-vdW-DF2 against r²SCAN+rVV10": {"on_each_member's_sign": {"agree": 2, "disagree": 0}, "on_each_pair's_order": {"agree": 1, "disagree": 0}, "mean_difference": -0.03, "mean_absolute_difference_as_percent_of_the_mean_size": 3.5, "mean_absolute_difference_in_changes_between_members_as_percent_of_their_mean_size": 0.0}, "ωB97M-V against r²SCAN+rVV10": {"on_each_member's_sign": {"agree": 2, "disagree": 0}, "on_each_pair's_order": {"agree": 1, "disagree": 0}, "mean_difference": 0.14, "mean_absolute_difference_as_percent_of_the_mean_size": 16.2, "mean_absolute_difference_in_changes_between_members_as_percent_of_their_mean_size": 4.9}, "RPBE against r²SCAN+rVV10": {"on_each_member's_sign": {"agree": 2, "disagree": 0}, "on_each_pair's_order": {"agree": 1, "disagree": 0}, "mean_difference": 0.365, "mean_absolute_difference_as_percent_of_the_mean_size": 42.2, "mean_absolute_difference_in_changes_between_members_as_percent_of_their_mean_size": 129.3}}}, {"quantity": "the saddle's energy from the gas, in eV", "methods_and_checks": ["Plane-wave PAW DFT on slabs in the DFT code, with no zero-point terms. A learned potential proposed the structures, r²SCAN+rVV10 converged them, and any other method is a single point on those. This sort of step missed our check against measurements. Against 4 measured apparent activation energies, of silanes with silica's OH and of water with Al–CH₃, with zero-point terms added, r²SCAN+rVV10 was off by 0.27 eV on average (31% of their mean size), and too low in 2. On the same structures the error was 0.26 eV (30%) in HSE06-D3(BJ), 0.28 eV (33%) in rev-vdW-DF2, 0.48 eV (56%) in RPBE. Of 5 differences over 0.3 eV between those cases, r²SCAN+rVV10 had the right sign in 3, and was off by 0.45 eV (55%) on average. One reference was measured in supercritical CO₂, and one is our slope through two measured rates. No barrier of a metal precursor, or on a nitride, was checked. As a rough test of energies, one molecule's ligand exchanges in r²SCAN+rVV10 released this share of a whole cycle's measured heat, which includes the film's condensation: 72% for Al₂O₃. RPBE has no dispersion term, so can put a state that dispersion binds, as it does a large adsorbed molecule, far too high. The methods' agreement is therefore also counted without it."], "members": [{"member": "Al (monomer)", "note": "Its own record lists a doubt.", "r²SCAN+rVV10": -1.14, "HSE06-D3(BJ)": -1.19, "rev-vdW-DF2": -0.9, "RPBE": 0.78, "ωB97M-V": -1.06}, {"member": "Ga", "r²SCAN+rVV10": -0.21, "HSE06-D3(BJ)": -0.23, "rev-vdW-DF2": 0.0, "RPBE": 1.7, "ωB97M-V": -0.1}], "agreement": {"margin": 0.03, "all methods but RPBE": {"on_each_member's_sign": {"agree": 1, "disagree": 0, "too_close_to_tell": 1}, "on_each_pair's_order": {"agree": 1, "disagree": 0}}, "all methods": {"on_each_member's_sign": {"agree": 0, "disagree": 2}, "on_each_pair's_order": {"agree": 1, "disagree": 0}}, "HSE06-D3(BJ) against r²SCAN+rVV10": {"on_each_member's_sign": {"agree": 2, "disagree": 0}, "on_each_pair's_order": {"agree": 1, "disagree": 0}, "mean_difference": -0.035, "mean_absolute_difference_as_percent_of_the_mean_size": 5.2, "mean_absolute_difference_in_changes_between_members_as_percent_of_their_mean_size": 3.2}, "rev-vdW-DF2 against r²SCAN+rVV10": {"on_each_member's_sign": {"agree": 1, "disagree": 0, "too_close_to_tell": 1}, "on_each_pair's_order": {"agree": 1, "disagree": 0}, "mean_difference": 0.225, "mean_absolute_difference_as_percent_of_the_mean_size": 33.3, "mean_absolute_difference_in_changes_between_members_as_percent_of_their_mean_size": 3.2}, "ωB97M-V against r²SCAN+rVV10": {"on_each_member's_sign": {"agree": 2, "disagree": 0}, "on_each_pair's_order": {"agree": 1, "disagree": 0}, "mean_difference": 0.095, "mean_absolute_difference_as_percent_of_the_mean_size": 14.1, "mean_absolute_difference_in_changes_between_members_as_percent_of_their_mean_size": 3.2}, "RPBE against r²SCAN+rVV10": {"on_each_member's_sign": {"agree": 0, "disagree": 2}, "on_each_pair's_order": {"agree": 1, "disagree": 0}, "mean_difference": 1.92, "mean_absolute_difference_as_percent_of_the_mean_size": 283.7, "mean_absolute_difference_in_changes_between_members_as_percent_of_their_mean_size": 1.1}}}, {"quantity": "the adsorption energy, in eV", "methods_and_checks": ["Plane-wave PAW DFT on slabs in the DFT code, with no zero-point terms. A learned potential proposed the structures, r²SCAN+rVV10 converged them, and any other method is a single point on those. This sort of step missed our check against measurements. Against 4 measured apparent activation energies, of silanes with silica's OH and of water with Al–CH₃, with zero-point terms added, r²SCAN+rVV10 was off by 0.27 eV on average (31% of their mean size), and too low in 2. On the same structures the error was 0.26 eV (30%) in HSE06-D3(BJ), 0.28 eV (33%) in rev-vdW-DF2, 0.48 eV (56%) in RPBE. Of 5 differences over 0.3 eV between those cases, r²SCAN+rVV10 had the right sign in 3, and was off by 0.45 eV (55%) on average. One reference was measured in supercritical CO₂, and one is our slope through two measured rates. No barrier of a metal precursor, or on a nitride, was checked. As a rough test of energies, one molecule's ligand exchanges in r²SCAN+rVV10 released this share of a whole cycle's measured heat, which includes the film's condensation: 72% for Al₂O₃. RPBE has no dispersion term, so can put a state that dispersion binds, as it does a large adsorbed molecule, far too high. The methods' agreement is therefore also counted without it."], "members": [{"member": "Al (monomer)", "note": "Its own record lists a doubt.", "r²SCAN+rVV10": -1.81, "HSE06-D3(BJ)": -1.9, "rev-vdW-DF2": -1.54, "RPBE": 0.02, "ωB97M-V": -1.85}, {"member": "Ga", "r²SCAN+rVV10": -1.27, "HSE06-D3(BJ)": -1.35, "rev-vdW-DF2": -1.03, "RPBE": 0.49, "ωB97M-V": -1.32}], "agreement": {"margin": 0.03, "all methods but RPBE": {"on_each_member's_sign": {"agree": 2, "disagree": 0}, "on_each_pair's_order": {"agree": 1, "disagree": 0}}, "all methods": {"on_each_member's_sign": {"agree": 0, "disagree": 1, "too_close_to_tell": 1}, "on_each_pair's_order": {"agree": 1, "disagree": 0}}, "HSE06-D3(BJ) against r²SCAN+rVV10": {"on_each_member's_sign": {"agree": 2, "disagree": 0}, "on_each_pair's_order": {"agree": 1, "disagree": 0}, "mean_difference": -0.085, "mean_absolute_difference_as_percent_of_the_mean_size": 5.5, "mean_absolute_difference_in_changes_between_members_as_percent_of_their_mean_size": 1.9}, "rev-vdW-DF2 against r²SCAN+rVV10": {"on_each_member's_sign": {"agree": 2, "disagree": 0}, "on_each_pair's_order": {"agree": 1, "disagree": 0}, "mean_difference": 0.255, "mean_absolute_difference_as_percent_of_the_mean_size": 16.6, "mean_absolute_difference_in_changes_between_members_as_percent_of_their_mean_size": 5.6}, "ωB97M-V against r²SCAN+rVV10": {"on_each_member's_sign": {"agree": 2, "disagree": 0}, "on_each_pair's_order": {"agree": 1, "disagree": 0}, "mean_difference": -0.045, "mean_absolute_difference_as_percent_of_the_mean_size": 2.9, "mean_absolute_difference_in_changes_between_members_as_percent_of_their_mean_size": 1.9}, "RPBE against r²SCAN+rVV10": {"on_each_member's_sign": {"agree": 0, "disagree": 1, "too_close_to_tell": 1}, "on_each_pair's_order": {"agree": 1, "disagree": 0}, "mean_difference": 1.79, "mean_absolute_difference_as_percent_of_the_mean_size": 116.6, "mean_absolute_difference_in_changes_between_members_as_percent_of_their_mean_size": 13.0}}}, {"quantity": "the reaction energy, in eV", "methods_and_checks": ["Plane-wave PAW DFT on slabs in the DFT code, with no zero-point terms. A learned potential proposed the structures, r²SCAN+rVV10 converged them, and any other method is a single point on those. This sort of step missed our check against measurements. Against 4 measured apparent activation energies, of silanes with silica's OH and of water with Al–CH₃, with zero-point terms added, r²SCAN+rVV10 was off by 0.27 eV on average (31% of their mean size), and too low in 2. On the same structures the error was 0.26 eV (30%) in HSE06-D3(BJ), 0.28 eV (33%) in rev-vdW-DF2, 0.48 eV (56%) in RPBE. Of 5 differences over 0.3 eV between those cases, r²SCAN+rVV10 had the right sign in 3, and was off by 0.45 eV (55%) on average. One reference was measured in supercritical CO₂, and one is our slope through two measured rates. No barrier of a metal precursor, or on a nitride, was checked. As a rough test of energies, one molecule's ligand exchanges in r²SCAN+rVV10 released this share of a whole cycle's measured heat, which includes the film's condensation: 72% for Al₂O₃. RPBE has no dispersion term, so can put a state that dispersion binds, as it does a large adsorbed molecule, far too high. The methods' agreement is therefore also counted without it."], "members": [{"member": "Al (monomer)", "note": "Its own record lists a doubt.", "r²SCAN+rVV10": -2.79, "HSE06-D3(BJ)": -2.88, "rev-vdW-DF2": -2.59, "RPBE": -1.68, "ωB97M-V": -2.78}, {"member": "Ga", "r²SCAN+rVV10": -1.72, "HSE06-D3(BJ)": -1.79, "rev-vdW-DF2": -1.52, "RPBE": -0.62, "ωB97M-V": -1.73}], "agreement": {"margin": 0.03, "all methods but RPBE": {"on_each_member's_sign": {"agree": 2, "disagree": 0}, "on_each_pair's_order": {"agree": 1, "disagree": 0}}, "all methods": {"on_each_member's_sign": {"agree": 2, "disagree": 0}, "on_each_pair's_order": {"agree": 1, "disagree": 0}}, "HSE06-D3(BJ) against r²SCAN+rVV10": {"on_each_member's_sign": {"agree": 2, "disagree": 0}, "on_each_pair's_order": {"agree": 1, "disagree": 0}, "mean_difference": -0.08, "mean_absolute_difference_as_percent_of_the_mean_size": 3.5, "mean_absolute_difference_in_changes_between_members_as_percent_of_their_mean_size": 1.9}, "rev-vdW-DF2 against r²SCAN+rVV10": {"on_each_member's_sign": {"agree": 2, "disagree": 0}, "on_each_pair's_order": {"agree": 1, "disagree": 0}, "mean_difference": 0.2, "mean_absolute_difference_as_percent_of_the_mean_size": 8.9, "mean_absolute_difference_in_changes_between_members_as_percent_of_their_mean_size": 0.0}, "ωB97M-V against r²SCAN+rVV10": {"on_each_member's_sign": {"agree": 2, "disagree": 0}, "on_each_pair's_order": {"agree": 1, "disagree": 0}, "mean_difference": 0.0, "mean_absolute_difference_as_percent_of_the_mean_size": 0.4, "mean_absolute_difference_in_changes_between_members_as_percent_of_their_mean_size": 1.9}, "RPBE against r²SCAN+rVV10": {"on_each_member's_sign": {"agree": 2, "disagree": 0}, "on_each_pair's_order": {"agree": 1, "disagree": 0}, "mean_difference": 1.1, "mean_absolute_difference_as_percent_of_the_mean_size": 49.0, "mean_absolute_difference_in_changes_between_members_as_percent_of_their_mean_size": 0.9}}}]}